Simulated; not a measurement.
{"formula": "Y2O3", "space_group": "Pnma", "property": "point defect", "of": {"defect": "interstitial Li"}, "method": {"name": "r²SCAN supercell at one k-point, searched from several starting structures in PBEsol, corrected for its size, and set against HSE06's band edges", "program": "VASP 6.6.1, with our DFT code for the band edges and the permittivity, and pydefect 0.10.1 for the correction", "known_error": "This sort of defect wasn't checked systematically, but donors' levels deeper than 0.1 eV were 0.4 eV from measured ones on average, and anion vacancies' 0.6 eV; formation energies were 0.5 eV off for Schottky and Frenkel pairs, nearly all in halides, and a like calculation of neutral oxygen vacancies was 0.8 eV off."}, "notes": ["Charges from +1 to −1 were calculated, in a supercell of 120 atoms whose images lie 11.6 Å apart. There, at one mean-value k-point, away from Γ, VASP relaxed eight defect structures with PBEsol, and then, with r²SCAN, the best at each charge that the defect held. A relaxation stops, often at its first step in the second functional, once it is predicted to gain under 4 meV more in the first or 8 meV in the second, and that gain is counted. One that runs out of steps may have up to 50 meV left. The size correction (after Kumagai and Oba) uses a static permittivity of 20 to 31 by axis.", "Only its likeliest places were calculated, so a lower one may have been missed. Only the nearest neighbours are listed, so longer bonds may be left out. HSE06 often makes so wide a gap too narrow, by a few tenths of an eV or, in the widest, by over 2 eV, so levels may lie further from one edge or both than is given, and one just inside the true gap may be missed. The edges' error also passes into the formation energies of charged states, and of those with a shallow or localised carrier.", "The remaining notes are on the crystal's structure and ground state.", "The gap in r²SCAN is typically 20 to 30% too narrow, by our tests."], "caution": "The crystal's structure or ground state is in some doubt; see the notes after the results.", "values": {"host_band_gap_eV": 4.28, "stable_charges": [1, 0], "transition_levels": [{"charges": "+1/0", "above_valence_band_eV": 4.26, "below_conduction_band_eV": 0.02, "kind": "shallow donor"}], "formation_energy_with_fermi_level_at_valence_band_top_eV": {"+1": -3.41, "0": 0.85}, "formation_energy_with_fermi_level_in_mid_gap_eV": -1.27, "growth_for_these_energies": {"favours_the_defect": "most", "chemical_potentials_from_elements_at_0_K_eV": {"Li": -0.13}, "in_equilibrium_with": ["elemental Y", "solid LiYO₂ (structure by analogy)"]}}, "structure": {"cell": {"a": 5.975, "b": 3.315, "c": 12.926}, "sites": [["Y", "4c", 0.1822, 0.25, 0.198], ["Y", "4c", 0.2594, 0.25, 0.9492], ["O", "4c", 0.0255, 0.25, 0.3916], ["O", "4c", 0.1287, 0.25, 0.7806], ["O", "4c", 0.3614, 0.25, 0.5631]], "relaxed_in": "r²SCAN", "starting_structure": "a calculated one from the Materials Cloud three-dimensional crystals database, as copied in the data set Massive Atomic Diversity"}, "ground_state": {"method": "r²SCAN", "program": "our DFT code", "energy_above_hull_meV_per_atom": 101, "magnetic_order": "none"}, "notes_on_the_results": {"notes": ["Aligned by the mean electrostatic potential, HSE06's valence-band top lies 0.76 eV below r²SCAN's, and its conduction-band bottom 0.21 eV above r²SCAN's, whose gap is 3.30 eV with the supercell's settings. Unless it is said below, a deep level stays put while those edges move, so its depth changes by that edge's shift.", "The level (+1/0) is shallow: no deeper state of its electron was found by a search that began in PBEsol, and a hydrogen-like model with a calculated band mass of 0.68 free-electron masses binds it by roughly 0.016 eV.", "At a charge of +1, it has 4 O at 1.79 to 1.85 Å.", "From its element at 0 K, whatever else that would form, it costs 0.13 eV less.", "O₂ is taken as no richer than at 1000 K and 1 bar, and all else is at 0 K. With the Fermi level less than 3.41 eV above the valence-band top its energy is below zero, so it would form until it had pushed the Fermi level back.", "The remaining notes are on the crystal's structure and ground state.", "The crystal lies 101 meV per atom above another structure of this formula, a measured one (COD 1513300) in space group Ia-3."]}, "run_times": {"this_property": ["Our DFT code, r²SCAN single point (20 atoms, 36 k-points): 11 s on 4 vCPUs (AMD EPYC).", "Our DFT code, HSE06 single point with band energies (20 atoms, 24 k-points, bands at 2 k-points): 54 s on 16 vCPUs (AMD EPYC).", "Our DFT code, r²SCAN single point with band energies (20 atoms, 135 k-points, bands at 4 k-points): 18 s on 4 vCPUs (AMD EPYC).", "Our DFT code, r²SCAN DFPT Γ-point phonons, permittivity and Born charges with their ground state (20 atoms, 36 k-points, further k-points of its own for the field's response): 48 s on 16 vCPUs (AMD EPYC).", "pydefect, finite-size charge corrections, 9 runs: 2 to 3 s each on 4 vCPUs (AMD EPYC), summing to 20 s.", "Its runs, timed or not, include those on the perfect crystal, and any on an element, but not those behind its hull of competing phases."]}}